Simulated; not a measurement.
{"formula": "Pb2BiFeO6", "space_group": "C2/m", "property": "electric field gradients and quadrupole couplings", "method": {"name": "r²SCAN+U (U = 2.5 eV on Fe)", "program": "dft", "known_error": "In our tests on 74 crystals, none a known magnet or with a U, 83 quadrupole couplings lay typically 10% from the measured ones, but small ones can be far off, and in four salts with nearly degenerate d orbitals Fe's Mössbauer splittings were mostly 1.6 to 3 times too large."}, "notes": ["The gradients are for atoms at rest. Vzz is the tensor's principal value of largest size. A coupling is the size of eQVzz/h, for the isotope's tabulated quadrupole moment Q (Stone, IAEA, INDC(NDS)-0833, 2021, and for Bi arXiv:2503.19488). A site's number counts its element's sites in the structure's order. The gradients are calculated with harder PAW data than usual, which can change the gradients at elements other than Bi by about a tenth.", "Spin–orbit coupling is left out, which can move the gradients at and beside Pb and Bi. In our tests it moved some heavy elements' by next to nothing, and Bi's in Bi₂Se₃ by over half.", "The gradients are those of the magnetic state, whose order, uneven filling of the orbitals or slight distortion can give a site a gradient or an asymmetry that the structure's symmetry forbids. Where it makes a site's atoms differ, the largest is given. An NQR line leaves out the hyperfine field of that order, which would split it.", "The remaining notes are on the crystal's structure and ground state.", "In our tests on oxides, the gap in r²SCAN with a U missed measured ones by 0.5 eV on average, and was about as often too wide as too narrow.", "r²SCAN+U can choose the wrong magnetic order, or give one to a crystal that really has none."], "structure": {"cell": {"a": 9.884, "b": 5.762, "c": 5.838, "beta": 125.58}, "sites": [["Pb", "4i", 0.248, 0, 0.7291], ["Bi", "2a", 0, 0, 0], ["Fe", "2d", 0, 0.5, 0.5], ["O", "4i", 0.2571, 0, 0.1906], ["O", "8j", 0.0436, 0.2543, 0.2998]], "relaxed_in": "r²SCAN+U (U = 2.5 eV on Fe)", "starting_structure": "a calculated one from the Alexandria database"}, "values": {"sites": {"Pb": {"Vzz_1e21_V_per_m2": -5.36, "asymmetry": 0.22}, "Bi": {"Vzz_1e21_V_per_m2": -7.66, "asymmetry": 0.47, "Vzz_axis": "at 22° to its shortest bond (to O)", "isotope": "209Bi", "quadrupole_coupling_size_MHz": 78.1, "highest_NQR_line_MHz": 12.8}, "Fe": {"Vzz_1e21_V_per_m2": -1.34, "asymmetry": 0.58}, "O1": {"Vzz_1e21_V_per_m2": 11.4, "asymmetry": 0.04, "isotope": "17O", "quadrupole_coupling_size_MHz": 7.06, "highest_NQR_line_MHz": 2.12}, "O2": {"Vzz_1e21_V_per_m2": 9.24, "asymmetry": 0.06, "isotope": "17O", "quadrupole_coupling_size_MHz": 5.72, "highest_NQR_line_MHz": 1.71}}}, "ground_state": {"method": "r²SCAN+U", "program": "dft", "energy_above_hull_meV_per_atom": 90, "magnetic_order": "antiferromagnetic"}, "notes_on_the_results": {"notes": ["By Löwdin's projections, Bi's p orbital along the axis of Vzz holds 0.57 electrons, and the two across it 0.57 each on average. These counts move charge from anions to cations, so they compare only between sites with like neighbours, and to about 0.03 electron. In our tests an imbalance of under 0.2 electron followed the gradient poorly.", "The remaining notes are on the crystal's structure and ground state.", "The crystal's relaxation began in space group P2_1/c with 20 atoms in the primitive cell, and ended within 0.03 Å of the higher symmetry of space group C2/m."]}, "run_times": {"this_property": ["r²SCAN+U single point with electric field gradients (20 atoms, 150 k-points, spin-polarised, 800 eV cutoff): 2.2 min on 16 vCPUs (Intel Xeon).", "r²SCAN+U single point (20 atoms, 150 k-points, spin-polarised): 60 s on 16 vCPUs (Intel Xeon).", "Together these used 51 vCPU-minutes."]}}